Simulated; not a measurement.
{"material": "amorphous SiO₂/largely crystalline HfO₂ with an oxide layer of 75% Ba and 25% Po", "family": "dipole layers between amorphous silica and largely crystalline hafnia", "design": {"dopant": "Ba", "codopant": "Po", "share": 25}, "added_cations_1e14_per_cm2": {"Ba": 5.44, "Po": 1.81}, "method": "Learned potentials made this structure. NEP89 quenched the two films, and PET-MAD relaxed them, and then, with every mass set to 25 u, melted the middle of the stack at 5000 K, held it at 3200 K for 4.5 ps, cooled it to 1400 K in 9 ps and then to 100 K, and relaxed it. r²SCAN at 500 eV (PAW, Γ point, dipole correction) then relaxed it for up to 12 steps, towards 0.12 eV/Å. Atoms tagged 0 stayed where the potentials put them, and those tagged 2 moved as one body. The undoped stacks' and crystalline oxides' values were calculated beforehand in the DFT code, with the same PAW files. A threshold shift is the vacuum step of a blank, which is the same stack with a layer of HfO₂, less this stack's.", "check_against_measurements": "This method missed its check: for six elements, differences between mean shifts were 0.32 V off, where 0.25 was allowed and predicting no change gives 0.44. That supports a large change's direction, and not its size. The other quantities are unchecked. No measured shift was compared for Ba. No measured shift was compared for Po.", "limits": "There is no silicon channel, gate metal or fixed charge, and the layer was put at the interface by hand. The potentials have no explicit long-range electrostatics. PET-MAD's energies favour large dipoles more than r²SCAN's do, so it probably exaggerates differences between layers. The slab's free faces can set its gap. The melt's height is fixed by an assumed volume for each oxide, which the added thickness mostly repeats.", "note": "This is one small glass. Its step scatters from glass to glass by 0.6 to 1.2 V, depending on the layer, so only the mean of many is a prediction. A state's shares are as the DFT code divides it among the atoms, and another division would give other shares.", "zero_of_the_shifts": "The blank only adds HfO₂ to HfO₂, which should shift nothing, yet its vacuum step lies 0.26 ± 0.05 V from that of the stack with no layer, for an unknown cause. So the zero of these shifts is unsure by about that much, and those from the blank were mostly more negative than the measured ones.", "threshold_shift_of_all_cells_V": {"mean": -1.208, "standard_error": 0.083, "cells": 128, "mean_from_the_stack_with_no_layer": -0.944}, "r2SCAN": {"vacuum_step_hafnia_less_silica_eV": -0.596, "slab_gap_eV": 3.429, "highest_filled_state_shares": {"O": 0.95, "Si": 0.0, "Hf": 0.05, "Po": 0.0, "Ba": 0.0}, "lowest_empty_state_shares": {"O": 0.46, "Si": 0.02, "Hf": 0.03, "Po": 0.45, "Ba": 0.04}, "threshold_shift_V": -1.03, "largest_force_left_eV_per_angstrom": 0.071, "dopants": {"Ba": {"effective_coordination_number": 6.89, "oxygen_bond_angstrom": 2.783, "share_of_its_oxygens_on_Si": 0.49, "share_of_its_oxygens_on_Hf": 0.6}, "Po": {"effective_coordination_number": 3.46, "oxygen_bond_angstrom": 2.04, "share_of_its_oxygens_on_Si": 0.43, "share_of_its_oxygens_on_Hf": 0.71}}, "Si_O_Si_bridges": 42, "oxygens_on_one_Si": 13, "O_O_bonds": 0}, "structure_from_the_learned_potentials": {"cell_angstrom": [10.5, 10.5, 30.0], "elements": "O Si O O O O O O O O O O O Si Si Si O O Si Si O O O O Si Si O Si Si O Si O Si O O O O Si O Si Si O O O Si O O O O O Si O O O O O O O Si O Si O Si O O Si Si Si Si O O O O Hf O O O Hf O O O Hf O O Hf O O Hf Hf O O Hf O O O O Hf O O O O Hf Hf O Hf O Hf Hf O Hf O O O Hf O O Hf O O Hf O O O Hf Hf O Hf O O O O Hf Hf O O Hf O O O O O Hf O O Po O Ba O O O Po Ba Ba O Ba O Ba O O Ba O O", "tags": "100110001110111100110010000011100110110001111101011010011110000111001100121121222111221122211111122121222221211212221121221121112212211221112221111111111111111111", "positions_angstrom": [[8.986, 7.615, 12.922], [8.002, 7.991, 6.252], [7.133, 3.147, 7.623], [7.776, 6.589, 9.727], [2.566, 5.646, 11.253], [8.863, 3.274, 5.715], [6.727, 7.056, 5.865], [1.797, 2.548, 8.702], [0.957, 7.525, 12.104], [3.418, 7.299, 13.058], [3.659, 3.301, 17.185], [3.029, 1.208, 6.788], [10.226, 9.857, 12.368], [3.656, 0.282, 12.18], [9.932, 3.45, 12.007], [0.94, 1.349, 17.309], [7.755, 9.486, 5.59], [6.931, 1.698, 5.366], [5.198, 2.618, 13.513], [4.678, 8.249, 13.292], [6.109, 5.636, 7.998], [7.339, 0.576, 7.726], [0.308, 3.553, 10.587], [2.779, 5.827, 8.604], [5.842, 5.8, 6.411], [6.678, 1.872, 8.493], [9.803, 2.257, 8.171], [6.895, 0.259, 6.168], [4.444, 9.017, 9.736], [4.486, 3.947, 14.166], [2.116, 6.463, 12.609], [10.271, 7.116, 8.383], [10.006, 3.238, 6.852], [5.373, 8.065, 14.726], [6.017, 1.814, 14.615], [5.298, 10.439, 6.17], [5.03, 5.882, 10.239], [7.315, 2.306, 11.555], [10.113, 4.796, 7.298], [2.876, 5.554, 7.004], [8.895, 7.682, 9.042], [6.875, 1.896, 10.06], [8.452, 3.43, 11.284], [4.401, 10.201, 10.856], [10.028, 8.27, 11.902], [10.486, 1.994, 12.616], [8.03, 8.326, 7.837], [6.171, 3.242, 12.336], [1.516, 6.285, 6.419], [4.029, 9.779, 13.402], [0.485, 0.684, 11.787], [4.183, 9.732, 8.336], [4.12, 1.744, 12.663], [0.881, 2.665, 6.203], [4.234, 6.1, 6.28], [9.455, 8.429, 10.368], [7.604, 1.151, 17.628], [3.324, 7.902, 10.099], [3.409, 6.274, 10.036], [3.01, 3.944, 6.81], [10.464, 6.344, 6.959], [6.355, 4.455, 5.596], [4.367, 0.51, 7.374], [9.682, 4.439, 13.235], [0.208, 0.952, 10.217], [6.18, 6.605, 9.296], [2.219, 2.569, 7.122], [7.271, 3.165, 6.01], [0.366, 2.376, 9.44], [5.79, 8.172, 9.347], [9.401, 7.14, 5.953], [5.075, 1.674, 8.276], [5.29, 2.081, 18.901], [9.192, 9.972, 24.206], [0.526, 7.152, 20.916], [2.303, 6.89, 18.621], [5.692, 8.508, 22.812], [0.246, 3.724, 18.906], [2.192, 0.731, 22.626], [2.192, 3.256, 22.814], [7.442, 0.765, 24.582], [5.814, 7.53, 16.6], [7.419, 1.807, 20.907], [9.535, 9.34, 15.691], [7.441, 7.39, 23.102], [3.94, 6.016, 24.574], [9.907, 5.328, 18.24], [2.566, 8.656, 17.882], [2.192, 9.973, 24.207], [3.943, 8.824, 24.634], [9.19, 0.725, 22.623], [5.816, 6.106, 20.427], [0.282, 1.214, 15.675], [0.576, 2.997, 17.113], [7.563, 3.95, 17.32], [10.308, 0.445, 18.123], [7.959, 5.778, 18.066], [3.942, 0.766, 24.577], [2.192, 8.506, 22.815], [9.177, 2.653, 19.322], [5.692, 5.982, 22.621], [1.889, 0.584, 20.543], [3.942, 2.141, 23.107], [9.192, 3.251, 22.818], [5.692, 4.725, 24.203], [7.439, 3.575, 24.632], [3.94, 7.392, 23.104], [9.239, 0.984, 20.502], [7.441, 8.824, 24.629], [3.596, 3.112, 19.281], [4.288, 4.844, 20.03], [0.443, 3.572, 24.632], [8.201, 9.896, 19.712], [5.693, 9.974, 24.206], [9.193, 8.503, 22.814], [0.439, 6.014, 24.582], [9.338, 8.208, 20.352], [0.127, 9.87, 20.673], [9.195, 5.975, 22.621], [2.358, 6.212, 20.435], [2.186, 5.98, 22.624], [3.942, 3.575, 24.632], [1.852, 4.328, 19.902], [8.577, 9.823, 17.598], [0.441, 7.386, 23.108], [7.145, 4.72, 19.773], [7.171, 2.765, 18.918], [6.942, 9.243, 16.636], [0.442, 8.822, 24.634], [7.441, 6.016, 24.574], [1.896, 1.793, 18.761], [2.191, 4.724, 24.205], [7.441, 2.138, 23.108], [3.557, 1.844, 20.89], [2.872, 9.705, 19.556], [0.442, 2.138, 23.106], [5.692, 3.258, 22.812], [7.771, 1.134, 12.479], [4.068, 7.266, 20.973], [0.459, 2.021, 21.008], [5.694, 0.732, 22.625], [9.192, 4.723, 24.206], [0.44, 0.763, 24.578], [7.577, 6.478, 16.232], [3.221, 4.617, 15.664], [6.202, 6.884, 18.585], [5.556, 10.072, 20.341], [9.043, 7.864, 18.427], [1.71, 5.601, 13.883], [5.858, 8.067, 12.245], [0.945, 9.849, 15.096], [7.484, 9.618, 13.817], [4.989, 0.761, 16.634], [4.401, 8.789, 17.398], [8.578, 2.634, 15.332], [7.485, 7.433, 20.976], [10.103, 6.445, 15.212], [2.056, 0.37, 11.998], [1.45, 8.168, 16.207], [7.154, 5.801, 12.448], [2.115, 0.153, 16.797], [4.46, 5.983, 16.289]]}, "structure_after_r2SCAN": {"cell_angstrom": [10.5, 10.5, 30.0], "elements": "O Si O O O O O O O O O O O Si Si Si O O Si Si O O O O Si Si O Si Si O Si O Si O O O O Si O Si Si O O O Si O O O O O Si O O O O O O O Si O Si O Si O O Si Si Si Si O O O O Hf O O O Hf O O O Hf O O Hf O O Hf Hf O O Hf O O O O Hf O O O O Hf Hf O Hf O Hf Hf O Hf O O O Hf O O Hf O O Hf O O O Hf Hf O Hf O O O O Hf Hf O O Hf O O O O O Hf O O Po O Ba O O O Po Ba Ba O Ba O Ba O O Ba O O", "tags": "100110001110111100110010000011100110110001111101011010011110000111001100121121222111221122211111122121222221211212221121221121112212211221112221111111111111111111", "positions_angstrom": [[8.83, 7.569, 12.799], [8.002, 7.991, 6.252], [7.133, 3.147, 7.623], [7.795, 6.586, 9.726], [2.624, 5.635, 11.247], [8.863, 3.274, 5.715], [6.727, 7.056, 5.865], [1.797, 2.548, 8.702], [0.783, 7.344, 12.015], [3.148, 7.544, 12.982], [3.64, 3.032, 16.972], [3.029, 1.208, 6.788], [10.222, 9.781, 12.344], [3.682, 0.23, 12.192], [9.95, 3.387, 12.001], [0.992, 1.027, 17.048], [7.755, 9.486, 5.59], [6.931, 1.698, 5.366], [5.175, 2.579, 13.442], [4.609, 8.164, 13.156], [6.109, 5.636, 7.998], [7.339, 0.576, 7.726], [0.309, 3.507, 10.582], [2.779, 5.827, 8.604], [5.842, 5.8, 6.411], [6.678, 1.872, 8.493], [9.803, 2.257, 8.171], [6.895, 0.259, 6.168], [4.466, 8.996, 9.727], [4.463, 3.906, 14.078], [2.051, 6.439, 12.548], [10.271, 7.116, 8.383], [10.006, 3.238, 6.852], [5.402, 7.629, 14.443], [6.009, 1.736, 14.496], [5.298, 10.439, 6.17], [5.048, 5.86, 10.226], [7.338, 2.296, 11.537], [10.113, 4.796, 7.298], [2.876, 5.554, 7.004], [8.895, 7.682, 9.042], [6.916, 1.862, 10.048], [8.462, 3.435, 11.302], [4.388, 10.198, 10.836], [9.93, 8.214, 11.846], [10.515, 1.92, 12.575], [8.03, 8.326, 7.837], [6.141, 3.191, 12.257], [1.516, 6.285, 6.419], [4.225, 9.777, 13.417], [0.516, 0.599, 11.773], [4.183, 9.732, 8.336], [4.054, 1.726, 12.62], [0.881, 2.665, 6.203], [4.234, 6.1, 6.28], [9.423, 8.5, 10.32], [7.592, 0.789, 17.405], [3.33, 7.891, 10.063], [3.442, 6.266, 10.018], [3.01, 3.944, 6.81], [10.464, 6.344, 6.959], [6.355, 4.455, 5.596], [4.367, 0.51, 7.374], [9.738, 4.315, 13.278], [0.297, 0.896, 10.196], [6.204, 6.595, 9.301], [2.219, 2.569, 7.122], [7.271, 3.165, 6.01], [0.376, 2.34, 9.433], [5.794, 8.155, 9.277], [9.401, 7.14, 5.953], [5.075, 1.674, 8.276], [5.278, 1.751, 18.662], [9.21, 9.614, 23.954], [0.546, 6.809, 20.653], [2.334, 6.576, 18.376], [5.71, 8.151, 22.56], [0.245, 3.345, 18.69], [2.21, 0.374, 22.374], [2.211, 2.899, 22.562], [7.46, 0.408, 24.329], [5.831, 7.225, 16.392], [7.419, 1.453, 20.658], [9.553, 9.096, 15.424], [7.459, 7.032, 22.85], [3.958, 5.658, 24.321], [9.882, 4.935, 17.974], [2.609, 8.357, 17.667], [2.21, 9.616, 23.955], [3.961, 8.466, 24.381], [9.208, 0.368, 22.371], [5.822, 5.777, 20.194], [0.41, 0.914, 15.39], [0.596, 2.674, 16.877], [7.515, 3.588, 17.084], [10.336, 0.091, 17.797], [7.928, 5.392, 17.833], [3.96, 0.408, 24.325], [2.21, 8.149, 22.563], [9.171, 2.263, 19.047], [5.711, 5.625, 22.368], [1.903, 0.256, 20.308], [3.96, 1.783, 22.854], [9.21, 2.894, 22.565], [5.71, 4.368, 23.95], [7.457, 3.218, 24.38], [3.958, 7.035, 22.852], [9.242, 0.634, 20.273], [7.459, 8.466, 24.377], [3.597, 2.796, 19.057], [4.286, 4.522, 19.798], [0.461, 3.215, 24.38], [8.231, 9.546, 19.461], [5.711, 9.617, 23.954], [9.212, 8.145, 22.562], [0.457, 5.656, 24.33], [9.364, 7.856, 20.095], [0.156, 9.537, 20.403], [9.213, 5.618, 22.369], [2.383, 5.873, 20.184], [2.204, 5.623, 22.371], [3.961, 3.218, 24.38], [1.856, 4.007, 19.632], [8.6, 9.489, 17.347], [0.46, 7.029, 22.855], [7.131, 4.37, 19.529], [7.162, 2.405, 18.687], [6.976, 8.916, 16.33], [0.461, 8.465, 24.382], [7.459, 5.659, 24.321], [1.886, 1.472, 18.529], [2.21, 4.367, 23.953], [7.459, 1.781, 22.855], [3.57, 1.511, 20.648], [2.917, 9.389, 19.34], [0.46, 1.78, 22.854], [5.71, 2.9, 22.56], [7.833, 1.135, 12.458], [4.089, 6.94, 20.72], [0.463, 1.697, 20.743], [5.713, 0.374, 22.373], [9.21, 4.366, 23.954], [0.458, 0.406, 24.326], [7.529, 6.096, 15.981], [3.149, 4.424, 15.572], [6.22, 6.573, 18.353], [5.568, 9.722, 20.095], [9.076, 7.521, 18.159], [1.763, 5.538, 13.818], [5.673, 8.0, 11.992], [0.986, 9.526, 14.895], [7.388, 9.547, 13.674], [4.978, 0.51, 16.41], [4.436, 8.517, 17.147], [8.693, 2.356, 15.141], [7.515, 7.074, 20.719], [10.078, 6.234, 15.149], [2.064, 0.212, 12.084], [1.419, 7.893, 16.054], [6.966, 5.769, 12.626], [2.194, -0.148, 16.573], [4.38, 5.762, 16.213]]}, "run_times": ["melt and quench of 2 cells with the learned potential PET-MAD, 64 runs (162 atoms): 1,970 to 12,846 s each on 4 vCPUs (AMD EPYC, Intel Xeon).", "r²SCAN relaxation, 128 runs (162 atoms): 371 to 2,532 s each on 16 vCPUs (AMD EPYC, Intel Xeon).", "HSE06 single point, 4 runs (162 atoms): 584 to 1,464 s each on 16 vCPUs (AMD EPYC, Intel Xeon)."]}